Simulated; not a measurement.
{"formula": "BaZn(BO3)F", "space_group": "P-6", "property": "point defect", "of": {"defect": "S on F's site"}, "method": {"name": "r²SCAN supercell at one k-point, searched from several starting structures in PBEsol, relaxed in VASP, given its energies by single points in our DFT code, corrected for its size, and set against HSE06's band edges", "program": "VASP 6.6.1 for the supercells' structures, with our DFT code for their energies, our DFT code for the band edges and the permittivity, and pydefect 0.10.1 for the correction", "known_error": "Twenty-four acceptors' levels were 0.26 eV from measured ones on average, and mostly too deep; formation energies were 0.5 eV off for Schottky and Frenkel pairs, nearly all in halides, and a like calculation of neutral oxygen vacancies was 0.8 eV off. All those tests but the oxygen vacancies' had VASP's energies for the supercells, and not our DFT code's. The cells weren't relaxed again in our DFT code, which would usually change the energies only slightly."}, "notes": ["Charges from +3 to −1 were calculated, in a supercell of 56 atoms whose images lie 10.0 Å apart. There, at one mean-value k-point, away from Γ, VASP relaxed 16 defect structures with PBEsol, and then, with r²SCAN, the best at each charge that the defect held. A relaxation stops, often at its first step in the second functional, once it is predicted to gain under 4 meV more in the first or 8 meV in the second, and that gain is counted. One that runs out of steps may have up to 50 meV left. The size correction (after Kumagai and Oba) uses a static permittivity of 8.9 to 11.7 by axis.", "The remaining notes are on the crystal's structure and ground state.", "The gap in r²SCAN is typically 20 to 30% too narrow, by our tests."], "caution": "Some of these results are doubtful; see the notes after them.", "structure": {"cell": {"a": 5.062, "c": 4.294}, "sites": [["Ba", "1a", 0, 0, 0], ["Zn", "1d", "1/3", "2/3", 0.5], ["B", "1f", "2/3", "1/3", 0.5], ["O", "3k", 0.3837, 0.074, 0.5], ["F", "1c", "1/3", "2/3", 0]], "relaxed_in": "r²SCAN", "starting_structure": "a measured one from the Crystallography Open Database"}, "values": {"host_band_gap_eV": 5.47, "stable_charges": null, "transition_levels": [{"charges": "+3/+1", "above_valence_band_eV": 0.96, "below_conduction_band_eV": 4.52}, {"charges": "+1/-1", "above_valence_band_eV": 2.03, "below_conduction_band_eV": 3.44}], "formation_energy_with_fermi_level_at_valence_band_top_eV": {"+3": null, "+2": -0.51, "+1": 0.23, "-1": 4.3}, "formation_energy_with_fermi_level_in_mid_gap_eV": 1.56, "growth_for_these_energies": {"favours_the_defect": "most", "chemical_potentials_from_elements_at_0_K_eV": {"S": -1.03, "F": -4.11}, "in_equilibrium_with": ["the phases into which the crystal would decompose, in its place", "solid BaF₂ from the Materials Project", "solid ZnO from the Materials Project", "solid Ba₃B₆O₁₁F₂ from the Materials Project", "solid Ba₅Zn₂(BO₃)₄F₂ from the Materials Project", "solid ZnS from the Materials Project", "solid BaSO₄ from the Materials Project"]}}, "ground_state": {"method": "r²SCAN", "program": "our DFT code", "energy_above_hull_meV_per_atom": 8, "magnetic_order": "none"}, "notes_on_the_results": {"notes": ["Aligned by the mean electrostatic potential, HSE06's valence-band top lies 0.88 eV below r²SCAN's, and its conduction-band bottom 0.38 eV above r²SCAN's, whose gap is 4.21 eV with the supercell's settings. Unless it is said below, a deep level stays put while those edges move, so its depth changes by that edge's shift.", "The formation energies and levels are from single points in our DFT code with r²SCAN, at the same k-point, on the structures that VASP relaxed: the perfect cell's and the defect's at charges of +3, +2, +1, 0 and −1, and also as the trapped hole distorts it. The elements' energies are our DFT code's too, as the chemical potentials are. The structures, the spins, the orbitals that decide which states count and the relaxation that follows a capture are VASP's. So are r²SCAN's own gap and band edges above.", "The level (+3/+1) takes more than one electron at once (negative U), and there the charge +2 lies 0.22 eV higher. The level (+1/−1) takes more than one electron at once, but there the charge 0 lies 0.01 eV higher with its hole self-trapped (and its self-interaction taken out), so near that a negative U isn't shown.", "At a charge of −1, it has 2 Zn at 2.30 Å and 3 Ba at 2.91 to 3.27 Å, where F had 2 Zn at 2.15 Å and 3 Ba at 2.92 Å, and lies 0.5 Å off the site, and 2 O atoms have moved 0.8 Å away from the defect's site. At a charge of +1, it has 1 O at 1.70 Å, 1 Zn at 2.24 Å and 2 Ba at 3.03 Å, where F had 2 Zn at 2.15 Å and 3 Ba at 2.92 Å (of which 1 Ba is now 3.71 Å away and 1 Zn is now 2.63 Å away), and lies 0.8 Å off the site, and one O atom has moved 1.3 Å off its site. At a charge of +3, it has 2 O at 1.64 Å and 2 Ba at 3.03 to 3.10 Å, where F had 2 Zn at 2.15 Å and 3 Ba at 2.92 Å (of which 1 Ba is now 3.99 Å away and 2 Zn are now 2.70 Å away), and lies 1.0 Å off the site, and 2 O atoms have moved 0.9 Å towards the defect's site.", "These energies put the crystal 8 meV per atom above its competing phases of other formulas, which is within the functional's error, so it is taken as level with them, which narrows the chemical potentials' range or fixes them.", "The following capture's numbers are only for information, and aren't settled, since one of its two states is never stable. At a charge of 0 the defect can capture an electron from the conduction-band bottom, which frees 3.45 eV. The atoms then move, by 5.4 amu^½ Å in mass-weighted distance, and give 1.03 eV to phonons, so the emission peaks at 2.42 eV. Of that relaxation, 0.49 eV is the correction for the cell's size, mostly for the ions' polarisation beyond it. The motion and its forces are only those within the cell. By the forces that set off that motion, the phonons' mean energy is 59 meV, and so the Huang–Rhys factor is 18. That makes the band 0.58 eV wide at half its height in the cold, and 0.64 eV at 300 K. The two states' parabolas cross 1.4 eV up, which is the classical barrier to capture without light. Any error in HSE06's gap passes into these energies. This capture is at the level (0/−1), 2.02 eV above the valence-band top and 3.45 eV below the conduction-band bottom. That isn't among the levels above, since the state at a charge of 0 misses being stable by 0.01 eV where it comes nearest. In that state the hole traps itself. 38% of its orbital is on one S, with 23% in all on two Zn and 18% in all on two O nearby. The S's 2 bonds to Zn, of 2.30 Å, lengthen by 0.02 Å, and its 3 bonds to Ba, of 2.91 to 3.27 Å, change by between −0.10 and +0.12 Å. The S moves 0.23 Å relative to those neighbours. Farther out, one O at 3.22 Å moves most, by 0.63 Å.", "With the Fermi level at the valence-band top, the formation energy is 2.27 eV at a charge of 0. By these runs that charge is never stable.", "F₂ and O₂ are taken as no richer than at 1000 K and 1 bar, and all else is at 0 K. With the Fermi level near enough to the valence-band top, or less than 1.17 eV below the conduction-band bottom, its energy is below zero, so it would form until it had pushed the Fermi level back.", "The size correction reaches 2.3 eV, so the energy at a charge of +3 is less sure. Only the nearest neighbours are listed, so longer bonds may be left out. HSE06 often makes so wide a gap too narrow, by a few tenths of an eV or, in the widest, by over 2 eV, so levels may lie further from one edge or both than is given, and one just inside the true gap may be missed. The edges' error also passes into the formation energies of charged states, and of those with a shallow or localised carrier.", "With two or more holes, this defect may have a lower structure than the search found, since the atoms around it can then bond or move in more ways than were tried. So the values that this is likeliest to change aren't given, and the others are for the structures that were found."]}, "run_times": {"this_property": ["Our DFT code, r²SCAN single point, 8 runs: from 5 s (7 atoms, 150 k-points) to 52 s (56 atoms, 1 k-point, spin-polarised) on 4 vCPUs (Intel Xeon), summing to 4.2 min.", "Our DFT code, HSE06 single point with band energies (7 atoms, 80 k-points, bands at 3 k-points): 20 s on 16 vCPUs (AMD EPYC).", "Our DFT code, r²SCAN single point with band energies (7 atoms, 252 k-points, bands at 4 k-points): 7 s on 4 vCPUs (AMD EPYC).", "Our DFT code, r²SCAN DFPT Γ-point phonons, permittivity and Born charges with their ground state (7 atoms, 150 k-points, further k-points of its own for the field's response): 10 s on 16 vCPUs (AMD EPYC).", "pydefect, finite-size charge corrections, 23 runs: 2 to 5 s each on 4 vCPUs (AMD EPYC), summing to 68 s.", "Our DFT code, r²SCAN single point with band energies (7 atoms, 252 k-points, bands at 18 k-points): 11 s on 4 vCPUs (Intel Xeon).", "Its runs, timed or not, include those on the perfect crystal, and any on an element, but not those behind its hull of competing phases."]}}